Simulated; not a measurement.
{"formula": "Mg2SnGeN4", "space_group": "Pmn2_1", "property": "point defect", "of": {"defect": "Li on Mg's site"}, "method": {"name": "HSE06 supercell at one k-point, with the atoms held where r²SCAN left them after a search in PBEsol, and corrected for its size", "program": "VASP 6.6.1, with our DFT code for the band gap and the permittivities, and pydefect 0.10.1 for the correction", "known_error": "Only two deep acceptors' levels were checked, which were 0.06 and 0.13 eV deeper than measured; it binds localised holes less deeply than our study in r²SCAN, by up to 2 eV in the widest gaps."}, "notes": ["Charges from +3 to −1 were calculated, in a supercell of 64 atoms whose images lie 10.3 Å apart. There, at one mean-value k-point, away from Γ, VASP relaxed 16 defect structures with PBEsol, and then, with r²SCAN, the best at each charge that the defect held. A relaxation stops, often at its first step in the second functional, once it is predicted to gain under 4 meV more in the first or 8 meV in the second, and that gain is counted. One that runs out of steps may have up to 50 meV left. The size correction (after Kumagai and Oba) uses a static permittivity of 7.9 to 9.9 by axis.", "VASP then ran HSE06 on three of the defect's structures and on the perfect cell, with the atoms held. Those are the states that were stable in r²SCAN or might become so, and the hybrid hasn't tested any other charge. The valence-band top is the perfect cell's highest level, moved by r²SCAN's step from its k-point to the true top, and the gap of 2.7 eV is HSE06's by our DFT code. These values leave out spin–orbit coupling, which hardly changes the ground state's gap.", "Only the nearest neighbours are listed, so longer bonds may be left out.", "The remaining notes are on the crystal's structure and ground state.", "The gap in r²SCAN is typically 20 to 30% too narrow, by our tests."], "caution": "Some of these results are doubtful; see the notes after them.", "values": {"host_band_gap_eV": 2.73, "stable_charges": [0, -1], "further_charges_may_be_stable": true, "transition_levels": [{"charges": "0/-1", "above_valence_band_eV": 0.89, "below_conduction_band_eV": 1.84}]}, "structure": {"cell": {"a": 6.532, "b": 5.856, "c": 5.329}, "sites": [["Mg", "4b", 0.249, 0.1658, 0], ["Sn", "2a", 0, 0.3462, 0.4962], ["Ge", "2a", 0, 0.6665, 0.9935], ["N", "2a", 0, 0.364, 0.1066], ["N", "2a", 0, 0.6693, 0.6445], ["N", "4b", 0.2337, 0.824, 0.1063]], "relaxed_in": "r²SCAN", "starting_structure": "a calculated one from the Alexandria database"}, "ground_state": {"method": "r²SCAN", "program": "our DFT code", "energy_above_hull_meV_per_atom": 19, "magnetic_order": "none"}, "notes_on_the_results": {"notes": ["As the Fermi level rises through the gap, the defect's charge goes from 0 to −1. (0/−1) lies 0.89 eV above the valence-band top and 1.84 eV below the conduction-band bottom. No positive state was found to be stable in the gap (but no starting structure put a second hole into the first one's distortion).", "Counting from the valence-band top, the study from r²SCAN's energies, in the same gap, has (0/−1) at 1.04 eV. That study's energy at a charge of 0 isn't plain r²SCAN's, whose self-interaction tends to spread a carrier. The trapped hole's energy is taken from its orbital, as calculated in the same structure without that carrier.", "At a charge of −1, it has 4 N at 2.03 to 2.11 Å, where Mg had 4 N at 2.05 to 2.10 Å. At a charge of 0, with one unpaired electron and 62% of the atoms' spin on one N, it has 4 N at 2.01 to 2.33 Å, where Mg had 4 N at 2.05 to 2.10 Å.", "With self-interaction taken out, the study in r²SCAN traps a hole 1.04 eV from the valence-band top, at a charge of 0. Methods can differ by half an eV or more on such a carrier, even on one structure.", "HSE06 often makes so wide a gap too narrow, by a few tenths of an eV or, in the widest, by over 2 eV, so levels may lie further from one edge or both than is given, and one just inside the true gap may be missed."]}, "run_times": {"this_property": ["Our DFT code, r²SCAN single point (16 atoms, 48 k-points): 11 s on 4 vCPUs (AMD EPYC).", "Our DFT code, HSE06 single point with band energies (16 atoms, 54 k-points, bands at 2 k-points): 1.7 min on 16 vCPUs (AMD EPYC).", "Our DFT code, r²SCAN single point with band energies (16 atoms, 108 k-points, bands at 4 k-points): 14 s on 4 vCPUs (AMD EPYC).", "Our DFT code, r²SCAN DFPT Γ-point phonons, permittivity and Born charges with their ground state (16 atoms, 72 k-points, further k-points of its own for the field's response): 74 s on 16 vCPUs (AMD EPYC).", "pydefect, finite-size charge corrections, 26 runs: 2 to 3 s each on 4 vCPUs (Intel Xeon), summing to 61 s.", "Its runs, timed or not, include those on the perfect crystal, and the semilocal search for the defect's structures."]}}